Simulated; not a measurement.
{"formula": "AgInTe2", "space_group": "I-42d", "property": "the electronic and static permittivities, Born charges and optical vibrations at Γ", "method": {"name": "the dielectric response, starting from the crystal as relaxed in r²SCAN", "program": "our DFT code", "as_run": ["Our DFT code calculated the response to a field and the vibrations at Γ by perturbation theory in r²SCAN, for the relaxed crystal. The k-mesh may be coarse for the vibrations. It wasn't refined further, since a small error in their forces would change the static permittivity by under 4%."], "in_general": "Perturbation theory gives the electronic permittivity and, except in most magnets, the Born charges. Where it can't take the ground state's functional, another stands in. Harmonic vibrations give the ions' part. Against measurements, r²SCAN's electronic permittivity was typically 5% off (HSE06's 2%), at worst 31% high or 66% low, and the top frequency 3%. Across 120 crystals, r²SCAN's static permittivity was typically 4% off below 20, and 21% above. Our DFT code gives the electrons' response and force constants. A repeat uses VASP. Our own scripts take slopes where runs give only forces or Berry phases, impose symmetry and sum rules, find the modes, and apply Gonze and Lee's formulas.", "caveats": ["In our tests r²SCAN's ε∞ was 7% above measurement in GaAs, but 29% in Cu₂O, whose band edge has d states."]}, "notes": ["Our DFT code calculated the response to a field and the vibrations at Γ by perturbation theory in r²SCAN, for the relaxed crystal. The k-mesh may be coarse for the vibrations. It wasn't refined further, since a small error in their forces would change the static permittivity by under 4%."], "caution": "Some of these results are doubtful; see the notes after them.", "structure": {"cell": {"a": 6.524, "c": 12.823}, "sites": [["Ag", "4a", 0, 0, 0], ["In", "4b", 0, 0, 0.5], ["Te", "8d", 0.247, 0.25, 0.125]], "relaxed_in": "r²SCAN", "starting_structure": "a measured one from the Crystallography Open Database"}, "values": {"electronic_permittivity": null, "static_permittivity": null, "refractive_index": null, "birefringence": null, "lowest_optical_vibration_at_Γ_in_cm⁻¹": null, "highest_vibration_at_Γ_without_the_longitudinal_shift_in_cm⁻¹": null, "highest_vibration_at_Γ_with_the_longitudinal_shift_in_cm⁻¹": null}, "notes_on_the_results": {"notes": ["This tool's values are printed only as calculated, and are too unsure to count as results. The response to a field didn't converge with the k-points. Our DFT code puts the error of ε∞ at 1.8.", "Electronic permittivity ε∞, with the ions held: 9.73 in the plane of a and b and 9.90 along c, with a mean of 9.79. Well below the gap and above the vibrations, the mean gives a refractive index of 3.128, and the birefringence is 0.027, with the higher index for a field along c. In r²SCAN, whose gaps are usually too narrow, the least direct gap is only 0.55 eV, so the index and the figures that follow from it may be too large. In our tests r²SCAN's ε∞ was 7% above measurement in GaAs, but 29% in Cu₂O, whose band edge has d states.", "Born charges in e, as means over directions: Ag +1.21, In +2.81, Te −2.01 (principal values −2.75, −1.76 and −1.52).", "Static permittivity, with the ions free and the cell held: 12.1 in the plane of a and b and 12.8 along c, with a mean of 12.4. Of the 2.56 that the ions add to the mean, 1.07 comes from the vibration at 161 cm⁻¹ (kinetic energy 56% In and 44% Te), 0.47 from that at 125 cm⁻¹ (57% Te and 37% Ag) and 0.47 from that at 162 cm⁻¹ (59% Te and 41% In). The lowest vibration that adds 0.1 or more is at 100 cm⁻¹ (69% Ag, 17% In and 15% Te), and adds 0.16. The polar vibrations' mean frequency, weighted by what each adds and taken over inverse squares, is 141 cm⁻¹. That leaves out those under 100 cm⁻¹, which together add only 0.05.", "Optical vibrations at Γ, without the longitudinal shift, in cm⁻¹: 29* (×2), 44*, 51, 53* (×2), 100* (×2), 113, 116, 120, 125*, 127* (×2), 132, 161* (×2), 162*, 163* (×2), 164. Those marked * are infrared-active. The lowest one's kinetic energy is 54% Ag and 38% Te, and the highest one's 53% In and 46% Te. With the field that a long polar wave brings, the highest frequency in any direction is 175 cm⁻¹, and that vibration's kinetic energy is 53% Te and 47% In."], "on_the_method": {"caveats": ["This tool's values are printed only as calculated, and are too unsure to count as results.", "In r²SCAN, whose gaps are usually too narrow, the least direct gap is only 0.55 eV, so the index and the figures that follow from it may be too large."]}}, "run_times": {"this_calculation": ["Our DFT code, r²SCAN DFPT Γ-point phonons, permittivity and Born charges with their ground state (8 atoms, 147 k-points, 320-point k-mesh for the field's response in a reduced basis): 5.0 min on 16 vCPUs (AMD EPYC).", "Our DFT code, r²SCAN DFPT permittivity and Born charges with their ground state (8 atoms, 600 k-points, 600-point k-mesh for the field's response in a reduced basis): 12 min on 16 vCPUs (Intel Xeon).", "Together these used 4.6 vCPU-hours."]}}